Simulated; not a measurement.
{"formula": "Ba2ZrS4", "space_group": "P2_1/m", "property": "electric field gradients and quadrupole couplings", "method": {"name": "r²SCAN+rVV10", "program": "dft", "known_error": "In our tests on 74 crystals, 83 quadrupole couplings of various elements lay typically 10% from the measured ones, and within 25% four times in five, though small ones can be far off."}, "notes": ["The gradients are for atoms at rest. Vzz is the tensor's principal value of largest size. A coupling is the size of eQVzz/h, for the isotope's tabulated quadrupole moment Q (Stone, IAEA, INDC(NDS)-0833, 2021). A site's number counts its element's sites in the structure's order.", "The remaining notes are on the crystal's structure and ground state.", "The gap in r²SCAN+rVV10 is typically 20 to 30% too narrow, by our tests."], "caution": "The crystal's structure or ground state is in some doubt; see the notes after the results.", "structure": {"cell": {"a": 7.215, "b": 6.944, "c": 8.867, "beta": 109.06}, "sites": [["Ba", "2e", 0.2089, 0.25, 0.0497], ["Ba", "2e", 0.2771, 0.25, 0.5673], ["Zr", "2e", 0.768, 0.25, 0.2009], ["S", "2e", 0.5689, 0.25, 0.3711], ["S", "2e", 0.5895, 0.25, 0.9209], ["S", "4f", 0.0025, 0.0086, 0.7361]], "relaxed_in": "r²SCAN+rVV10", "starting_structure": "a calculated one from the Alexandria database"}, "values": {"sites": {"Ba1": {"Vzz_1e21_V_per_m2": -8.05, "asymmetry": 0.4, "isotope": "137Ba", "quadrupole_coupling_size_MHz": 45.9, "highest_NQR_line_MHz": 23.6}, "Ba2": {"Vzz_1e21_V_per_m2": -4.32, "asymmetry": 0.74, "isotope": "137Ba", "quadrupole_coupling_size_MHz": 24.7, "highest_NQR_line_MHz": 13.4}, "Zr": {"Vzz_1e21_V_per_m2": 4.74, "asymmetry": 0.26, "isotope": "91Zr", "quadrupole_coupling_size_MHz": 20.2, "highest_NQR_line_MHz": 5.97}, "S1": {"Vzz_1e21_V_per_m2": 2.18, "asymmetry": 0.61, "Vzz_axis": "along b", "isotope": "33S", "quadrupole_coupling_size_MHz": 3.65, "highest_NQR_line_MHz": 1.94}, "S2": {"Vzz_1e21_V_per_m2": -2.53, "asymmetry": 0.02, "Vzz_axis": "towards a neighbouring Zr", "isotope": "33S", "quadrupole_coupling_size_MHz": 4.25, "highest_NQR_line_MHz": 2.12}, "S3": {"Vzz_1e21_V_per_m2": -2.95, "asymmetry": 0.28, "Vzz_axis": "towards a neighbouring Zr", "isotope": "33S", "quadrupole_coupling_size_MHz": 4.95, "highest_NQR_line_MHz": 2.51}}}, "ground_state": {"method": "r²SCAN+rVV10", "program": "dft", "energy_above_hull_meV_per_atom": 100, "magnetic_order": "none"}, "notes_on_the_results": {"notes": ["By Löwdin's projections, S1's p orbital along the axis of Vzz holds 1.60 electrons, and the two across it 1.58 each on average; S2's p orbital along the axis of Vzz holds 1.56 electrons, and the two across it 1.60 each on average; S3's p orbital along the axis of Vzz holds 1.55 electrons, and the two across it 1.57 each on average. These counts move charge from anions to cations, so they compare only between sites with like neighbours, and to about 0.03 electron. In our tests an imbalance of under 0.2 electron followed the gradient poorly.", "The remaining notes are on the crystal's structure and ground state.", "The crystal lies 100 meV per atom above another structure of this formula, one from the Materials Project in space group I4/mmm."]}, "run_times": {"this_property": ["r²SCAN+rVV10 single point with electric field gradients (14 atoms, 96 k-points): 11 s on 16 vCPUs (AMD EPYC).", "r²SCAN+rVV10 single point (14 atoms, 96 k-points): 13 s on 16 vCPUs (AMD EPYC).", "Together these used 6.4 vCPU-minutes."]}}